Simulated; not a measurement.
{"formula": "RbTiCl5", "space_group": "Imm2", "property": "band gap", "method": {"name": "HSE06, without phonons or spin–orbit coupling, but for the values that name the coupling", "program": "dft", "known_error": "We have no test on such crystals, and in our tests on other compounds of early transition metals HSE06 was usually wider than the measured gap, mostly an edge of absorption, by 0.4 to 1.0 eV."}, "notes": ["Coordinates of k are in the reciprocal axes of the conventional cell."], "structure": {"cell": {"a": 7.925, "b": 10.256, "c": 5.978}, "sites": [["Rb", "2a", 0, 0, 0], ["Ti", "2b", 0, 0.5, 0.0065], ["Cl", "2b", 0, 0.5, 0.376], ["Cl", "4c", 0.2075, 0, 0.4923], ["Cl", "4d", 0, 0.3022, 0.8404]], "relaxed_in": "r²SCAN+rVV10", "starting_structure": "a calculated one from the Alexandria database"}, "values": {"band_gap_eV": 3.71, "gap_type": "indirect", "valence_top_at": "Γ", "conduction_bottom_at": "zone-boundary point k = (0.5, 0.5, 0.5)", "least_direct_gap_eV": 3.75, "least_direct_gap_at": "Γ", "band_gap_with_spin_orbit_eV": 3.71}, "ground_state": {"method": "r²SCAN+rVV10", "program": "dft", "energy_above_hull_meV_per_atom": 107, "band_gap_eV": 2.64, "magnetic_order": "none"}, "notes_on_the_results": {"notes": ["Spin–orbit coupling doesn't change the gap in r²SCAN on this structure, and so is taken not to change HSE06's."]}, "run_times": {"this_property": ["HSE06 single point with band energies (7 atoms, 45 k-points, bands at 5 k-points): 22 s on 16 vCPUs (Intel Xeon).", "r²SCAN single point, 2 runs (7 atoms): 8 s (45 k-points) and 17 s (160 k-points) on 4 vCPUs (Intel Xeon).", "r²SCAN single point with band energies, 2 runs (7 atoms, 45 k-points): 13 s (bands at 33 k-points) and 19 s (bands at 66 k-points) on 4 vCPUs (Intel Xeon).", "r²SCAN+SOC single point with band energies (7 atoms, 45 k-points, with a search for the band edges over many further k-points): 19 s on 16 vCPUs (Intel Xeon).", "Together these used 15 vCPU-minutes.", "Of these, the runs added for a study of the band edges with spin–orbit coupling (methods run: r²SCAN, r²SCAN+SOC) used 8.9 vCPU-minutes.", "A calculation may also rest on runs that weren't added for it."]}}